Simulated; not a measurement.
{"formula": "Y4AlTeSe2", "space_group": "P2/m", "property": "orbital make-up of the electronic states", "method": {"name": "r²SCAN+rVV10, with Löwdin's projections of the states", "program": "our DFT code", "known_error": "In our tests on 61 crystals, our DFT code and VASP agreed within 0.05 eV on a centre and 1 point on a share nine times in ten, but another choice of orbitals often changes a share by 10 to 60% of itself, and typically moves a centre by 0.1 eV, or by 0.3 for an early metal's d and 0.7 for a metal's p."}, "notes": ["Our DFT code projects the states on free atoms' orbitals, made orthogonal by Löwdin's method, and our own script averages over energy, so counts and shares are approximate.", "A shell's centre is the mean energy of the middle 80% of its filled states, over all its element's atoms, and its marks are the means around their 10% and 90% points. Its count includes its share of the bonds, so a formally empty shell has one too.", "Energies are from the Fermi level, and states are counted down to −17 eV. A shell may have gaps between its marks, so its centre is a mean and needn't be a level. Weight in a distant band can pull a mark far out, and the centre too.", "Densities of states are of both spins, and are converged to about 5%, except beside narrow peaks and in dips. Those at the Fermi level are averaged over about 0.1 eV, so beside a steep edge they take in its tail.", "The rest of the states lies in shells that aren't named, such as most elements' outer s, or in no orbital, as between the atoms. Most metals' empty p shells aren't projected on, so their neighbours' counts and shares take in part of that weight.", "The d shell of Y is wide enough to take in part of the neighbours' states, so its weight in the filled states and at the Fermi level can be too high.", "These states are calculated without spin–orbit coupling, which would split Se 4p and Te 5p."], "structure": {"cell": {"a": 7.314, "b": 4.063, "c": 7.376, "beta": 108.44}, "sites": [["Y", "2m", 0.259, 0, 0.7707], ["Y", "2n", 0.255, 0.5, 0.244], ["Al", "1a", 0, 0, 0], ["Te", "1f", 0, 0.5, 0.5], ["Se", "1e", 0.5, 0.5, 0], ["Se", "1g", 0.5, 0, 0.5]], "relaxed_in": "r²SCAN+rVV10", "starting_structure": "a calculated one from the Alexandria database"}, "values": {"filled_shells": {"Y 4d": {"electrons_per_atom": 2.1, "centre_eV": -2.99, "lower_mark_eV": null, "upper_mark_eV": -0.5}, "Al 3p": {"electrons_per_atom": 2.5, "centre_eV": -1.28, "lower_mark_eV": -3.7, "upper_mark_eV": -0.6}, "Te 5s": {"electrons_per_atom": 1.6, "centre_eV": -12.67, "lower_mark_eV": -12.8, "upper_mark_eV": -12.2}, "Te 5p": {"electrons_per_atom": 4.5, "centre_eV": -4.28, "lower_mark_eV": -5.7, "upper_mark_eV": -3.2}, "Se 4p": {"electrons_per_atom": 4.6, "centre_eV": -4.85, "lower_mark_eV": -5.9, "upper_mark_eV": -3.9}}, "states_at_the_fermi_level_per_eV_per_atom": 0.38, "mean_states_per_eV_per_atom_in_ranges_from_the_fermi_level": {"−1.5 to 0 eV": 0.5, "−0.3 to 0 eV": 0.3, "0 to 0.3 eV": 0.46, "0 to 1.5 eV": 0.56}, "shares_at_the_fermi_level_percent": {"Y 4d": 75, "Al 3p": 12, "Se 4p": 4, "Te 5p": 3, "the rest": 6}, "states_at_the_fermi_level_per_eV_per_atom_of_its_element": {"Y 4d": 0.57, "Al 3p": 0.36, "Te 5s": 0.005, "Te 5p": 0.079, "Se 4p": 0.065}}, "ground_state": {"method": "r²SCAN+rVV10", "program": "our DFT code", "energy_above_hull_meV_per_atom": 78, "magnetic_order": "none"}, "notes_on_the_results": {"notes": ["Part of Y 4d lies far down, among the s bands, which pull its lower mark down to −8.3 eV, so that isn't given as a value.", "Within 1.5 eV of the Fermi level the density of states, per eV and atom and averaged over about 0.1 eV, is highest (0.88) at the upper end of that range. Within 1.5 eV of the Fermi level it is lowest (0.25) at −0.35 eV."]}, "run_times": {"this_property": ["Our DFT code, r²SCAN+rVV10 single point with density of states (8 atoms, 225 k-points, 1,600-point k-mesh for the density of states): 91 s on 16 vCPUs (Intel Xeon)."]}}